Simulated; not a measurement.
{"material": "amorphous Sb₅Se₉₀Te₅", "family": "selector and phase-change alloys", "design": {"base": "Se", "second": "Te", "second_percent": 5, "third": "Sb", "third_percent": 5, "fourth": null, "fourth_percent": 0}, "nominal_atomic_percent": {"Sb": 5.0, "Se": 90.0, "Te": 5.0}, "method": "One cell of this glass, which learned potentials quenched from the melt and DFT then relaxed. One cell's values scatter about the glass's. The melts were cooled under a load, which was chosen to bring six trial glasses near their measured densities. So fast a quench leaves more disorder than a real glass has, and the composition may really crystallise or unmix. VASP then calculated the cells in r²SCAN+rVV10 at one k-point, without spin. A cell counts as relaxed if no force is over 0.15 eV/Å. A learned potential proposes how the ions follow a strain or a field, and directions in which it slides are pinned. That can leave one cell's modulus a fifth too high. The moduli are Voigt's averages, an upper bound. Neighbours are counted within 0.4 Å of the sum of their covalent radii but not across four-membered rings, and their means are over the atoms. The mean bond length averages each kind of bond's median. The formation energy is from the elements' crystals and molecules, whose runs had their own cutoff and k-meshes, with no correction. The electrons' responses are plain r²SCAN's. The spectrum is of independent electrons on a finer mesh, with the empty bands raised by HSE06's shift. Tauc's line is fitted where α is 100,000 to 400,000 per cm. The index is at 1550 nm, from that spectrum alone. The index leaves out the defects' absorption, below the Tauc gap or under 0.25 eV in r²SCAN. A nearly gapless cell's index can be a fifth from the others'.", "check_against_measurements": {"summary": "Against measurements on chalcogenide films and glasses, this method's mean error, and its root-mean-square error in a change, were: density 3% low and 4% (32 cases, and 1 with no value); Young's modulus 14% low and 20% (32 cases); index 7% high and 11% (18 cases); dielectric constant κ 4% high and 24% (8 cases, and 2 with no value); Tauc gap 22% low and 29% (27 cases). Over amorphous materials of all sorts, they were 1% high and 2% for 50 bond lengths, and 1% high and 13% for 53 coordination numbers. Between like materials the Tauc gap did no better than predicting no change. There were too few cases to judge dielectric constant κ. No formation energy or thermal conductivity was compared.", "properties": {"density": {"bar": "met", "least_change_taken_as_resolved": "10%"}, "Young's modulus": {"bar": "missed, with an error in a change of 20%, against a bar of 13% and 44% for predicting no change", "least_change_taken_as_resolved": "22%"}, "refractive index": {"bar": "missed, with an error in a change of 11%, against a bar of 3.5% and 22% for predicting no change", "least_change_taken_as_resolved": "13%"}, "mean bond length": {"bar": "missed, with an error in a change of 2.7% among films, against a bar of 2% and 22% for predicting no change", "least_change_taken_as_resolved": "4%"}, "mean coordination number": {"bar": "missed, with an error in a change of 13% (15% among films), against a bar of 10% and 69% for predicting no change", "least_change_taken_as_resolved": "17%"}}, "failed": {"Tauc gap, between like materials": "an error in a change of 29%, against a bar of 9% and 24% for predicting no change"}}, "atoms_in_the_cell": {"Sb": 6, "Se": 91, "Te": 5}, "density_g_per_cm3": 4.459, "mean_coordination": 2.118, "mean_bond_length_angstrom": 2.447, "formation_energy_ev_per_atom": 0.067, "refractive_index": 2.979, "tauc_gap_ev": 1.162, "electronic_dielectric_constant": 8.447, "hse06_gap_between_levels_at_gamma_ev": 1.184, "failures": ["It gave no ions' response. The learned potential, which proposes the ions' moves, kept sliding into other minima.", "It gave no elastic constants. The learned potential, which proposes the ions' moves, kept sliding into other minima."], "structure_from_the_learned_potential": {"cubic_cell_side_angstrom": 14.719, "positions_angstrom": {"Sb": [[13.89, 0.92, 7.849], [14.606, 3.428, 0.945], [5.88, 2.286, 6.175], [2.002, 11.562, 10.661], [2.254, 3.657, 10.789], [10.444, 0.777, 9.209]], "Se": [[0.996, 11.612, 14.473], [3.991, 3.473, 7.901], [8.792, 0.217, 1.781], [3.62, 1.55, 4.987], [5.817, 13.654, 3.911], [5.306, 10.623, 0.449], [11.956, 11.066, 6.513], [6.717, 6.176, 2.621], [6.064, 9.847, 3.888], [12.217, 10.872, 0.511], [11.008, 2.892, 5.818], [7.617, 7.284, 4.418], [5.739, 2.457, 11.51], [6.769, 4.796, 14.266], [10.204, 6.945, 6.629], [12.409, 7.521, 6.003], [1.371, 13.534, 2.864], [1.588, 14.691, 8.202], [12.207, 5.485, 14.062], [0.64, 8.358, 3.13], [11.178, 11.34, 12.143], [13.05, 1.977, 14.122], [13.664, 4.826, 4.062], [2.265, 8.211, 14.598], [14.042, 14.58, 14.114], [4.308, 0.476, 3.011], [7.413, 0.471, 4.627], [5.982, 11.986, 11.52], [0.567, 11.574, 6.591], [0.155, 4.122, 7.618], [3.448, 1.65, 11.925], [9.943, 12.047, 6.007], [9.046, 3.918, 8.889], [0.137, 2.09, 10.439], [12.74, 14.221, 1.618], [12.982, 6.379, 10.249], [6.643, 10.094, 8.468], [9.152, 4.865, 14.443], [0.879, 4.815, 12.786], [12.092, 7.815, 1.721], [1.983, 1.897, 0.933], [5.948, 0.681, 8.216], [7.743, 13.936, 7.627], [9.272, 5.545, 5.007], [3.269, 3.839, 0.556], [6.544, 2.531, 13.671], [0.251, 6.02, 9.141], [0.77, 6.947, 1.3], [3.26, 4.972, 2.62], [4.197, 6.983, 14.412], [5.692, 4.847, 8.743], [8.2, 14.515, 12.887], [2.396, 12.783, 12.947], [12.662, 14.222, 9.675], [10.039, 10.833, 1.367], [3.737, 9.671, 11.289], [8.592, 9.889, 13.485], [7.757, 8.465, 11.712], [0.897, 0.246, 11.807], [13.71, 9.86, 9.57], [9.921, 8.52, 2.137], [12.293, 8.717, 14.253], [10.382, 1.927, 2.112], [9.76, 7.71, 10.828], [1.875, 13.472, 6.206], [2.125, 10.011, 7.558], [2.409, 7.696, 11.184], [5.935, 6.672, 7.308], [12.374, 9.514, 4.792], [6.232, 13.303, 13.448], [8.757, 13.52, 9.695], [13.91, 12.606, 2.785], [13.5, 2.64, 3.187], [4.53, 9.297, 2.195], [0.815, 4.771, 5.447], [5.091, 8.422, 8.781], [4.333, 13.083, 10.314], [13.287, 14.25, 5.673], [2.551, 7.832, 4.487], [9.484, 3.91, 11.17], [4.363, 10.205, 5.584], [5.535, 11.627, 6.935], [1.549, 7.919, 6.59], [10.436, 1.763, 11.673], [9.697, 13.896, 14.549], [14.682, 9.917, 11.651], [10.079, 9.02, 8.941], [2.319, 11.739, 1.671], [7.154, 9.081, 0.373], [5.337, 4.446, 3.534], [9.383, 4.032, 1.943]], "Te": [[4.293, 6.167, 11.871], [11.403, 11.188, 9.757], [10.801, 0.008, 5.776], [11.539, 3.762, 8.077], [13.159, 4.366, 12.074]]}}, "structure_relaxed_by_dft": {"cubic_cell_side_angstrom": 14.715, "positions_angstrom": {"Sb": [[13.712, 0.753, 8.101], [14.692, 3.557, 0.899], [5.754, 2.445, 6.049], [1.722, 11.566, 10.792], [2.312, 3.587, 10.763], [10.354, 0.439, 9.248]], "Se": [[1.041, 11.523, 14.682], [3.916, 3.689, 7.615], [8.496, 0.386, 1.772], [3.64, 1.503, 4.768], [6.0, 13.619, 3.88], [5.62, 11.091, 0.343], [12.028, 11.433, 6.759], [6.676, 6.409, 2.52], [6.095, 10.065, 3.691], [11.871, 10.822, 0.91], [10.567, 3.409, 5.753], [7.254, 7.948, 4.132], [5.842, 2.373, 11.538], [6.75, 4.586, 14.388], [9.914, 7.068, 6.595], [12.163, 7.824, 6.876], [0.93, 14.161, 2.55], [1.484, 14.636, 8.171], [12.442, 5.575, 14.058], [1.046, 8.677, 3.026], [11.129, 10.806, 12.412], [13.072, 2.053, 14.143], [13.951, 5.112, 4.061], [2.682, 8.5, 14.407], [13.857, 14.644, 13.636], [4.614, 0.498, 2.893], [7.645, 0.364, 4.742], [5.525, 12.144, 11.027], [0.73, 11.411, 6.385], [0.11, 3.941, 7.458], [3.608, 1.714, 12.06], [10.084, 12.454, 6.055], [9.055, 3.664, 9.272], [0.057, 1.942, 10.496], [11.839, 13.798, 2.377], [13.322, 6.371, 9.995], [6.926, 10.006, 8.443], [9.08, 4.935, 14.603], [0.959, 4.817, 12.673], [12.356, 7.633, 2.063], [2.05, 1.941, 0.965], [5.855, 0.917, 8.117], [7.745, 14.33, 7.428], [9.995, 5.698, 4.782], [3.356, 3.853, 0.455], [6.741, 2.337, 13.69], [0.619, 5.756, 9.001], [1.032, 7.399, 1.106], [3.242, 5.156, 2.419], [4.433, 7.019, 14.109], [5.725, 4.877, 8.555], [8.282, 14.169, 12.663], [2.368, 12.702, 13.102], [12.503, 13.613, 9.489], [10.051, 10.4, 2.49], [3.618, 9.755, 11.184], [7.21, 9.6, 12.087], [7.448, 7.292, 12.048], [0.856, 0.159, 11.972], [13.692, 9.793, 9.637], [10.082, 8.061, 2.42], [12.222, 8.759, 14.651], [10.274, 1.984, 1.931], [9.81, 7.153, 12.174], [1.906, 13.415, 6.194], [2.305, 9.957, 7.489], [2.207, 7.763, 11.144], [5.996, 6.73, 7.161], [12.424, 9.556, 5.343], [5.98, 13.439, 12.973], [8.408, 13.567, 9.751], [13.739, 12.697, 2.864], [13.372, 3.043, 3.118], [4.627, 9.516, 1.858], [1.08, 4.618, 5.431], [5.242, 8.472, 8.683], [3.745, 13.246, 9.984], [13.47, 14.32, 5.563], [2.85, 7.855, 4.397], [9.817, 3.516, 11.447], [4.547, 10.265, 5.621], [5.958, 11.626, 6.841], [1.804, 7.854, 6.499], [10.884, 1.348, 11.642], [9.171, 13.617, 0.029], [14.493, 9.62, 11.789], [10.412, 7.65, 10.01], [2.141, 12.259, 1.898], [7.643, 10.182, 14.328], [5.262, 4.793, 3.543], [9.284, 4.075, 2.077]], "Te": [[4.166, 6.179, 11.582], [11.079, 10.311, 10.082], [11.111, 14.682, 4.969], [11.336, 4.049, 7.997], [13.21, 4.455, 12.001]]}}, "run_times": ["melt and quench on a learned NEP in LAMMPS, and an anneal on PET-MAD-S 1.6, 6 runs (97 to 102 atoms): 864 to 1,047 s each on 4 vCPUs (AMD EPYC).", "r²SCAN+rVV10 relaxation in VASP, 6 runs (97 to 102 atoms): 481 to 3,377 s each on 16 vCPUs (AMD EPYC, Intel Xeon).", "r²SCAN response to a field in VASP, 3 runs (97 to 102 atoms): 1,640 to 2,433 s each on 16 vCPUs (AMD EPYC, Intel Xeon).", "r²SCAN+rVV10 force constants in VASP, 2 runs (97 to 102 atoms): 324 to 562 s each on 16 vCPUs (AMD EPYC).", "r²SCAN+rVV10 elastic constants in VASP, 5 runs (97 to 102 atoms): 701 to 1,330 s each on 16 vCPUs (AMD EPYC, Intel Xeon).", "HSE06 levels in VASP, 4 runs (97 to 102 atoms): 132 to 1,273 s each on 16 vCPUs (AMD EPYC, Intel Xeon).", "r²SCAN optical spectrum in VASP, 4 runs (97 to 102 atoms): 319 to 632 s each on 16 vCPUs (AMD EPYC, Intel Xeon).", "r²SCAN response to a field in VASP, with no result: 83 s on 16 vCPUs (AMD EPYC).", "r²SCAN+rVV10 force constants in VASP, with no result: 538 s on 16 vCPUs (AMD EPYC).", "r²SCAN+rVV10 elastic constants in VASP, with no result: 323 s on 16 vCPUs (AMD EPYC)."]}